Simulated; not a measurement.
{"formula": "Ba3HoRu2O9", "space_group": "P6_3/mmc", "property": "Mössbauer parameters", "of": {"nucleus": "99Ru"}, "method": {"name": "r²SCAN", "program": "our DFT code", "known_error": "In our tests its isomer shifts missed 11 measured ones by 0.06 mm/s on average, of a range of 1.9."}, "notes": ["The parameters are for atoms at rest. Velocities are for the γ ray of 89.4 keV. The coupling is eQVzz, for the excited level's tabulated quadrupole moment Q of +231 mb (Stone, IAEA, INDC(NDS)-0833, 2021).", "The hyperfine field rests on the calculated magnetic order, leaves out its orbital and dipolar parts, which can be as large, and isn't given as a value. In our tests on two oxides, with parallel spins, it was 0.9 and 2.9 times the measured one.", "The isomer shift is against Ru metal, from the density at the nucleus by a straight line that is fitted to the measured shifts of 11 sites. Four of those are complex ions, which we calculated in salts of our own choice. We haven't compared this nucleus's calculated couplings with measured ones. Any hyperfine field from the 4f moments of Ho is left out.", "The gradients are those of the magnetic state, whose order, uneven filling of the orbitals or slight distortion can give a site a gradient or an asymmetry that the structure's symmetry forbids.", "The gradient at Ru depends on how its open d shell is filled, which spin–orbit coupling, left out here, can change. In our tests on four salts of Fe with nearly degenerate d orbitals, the splittings were mostly 1.6 to 3 times too large.", "The remaining notes are on the crystal's structure and ground state.", "Ho is calculated as trivalent, with its 4f electrons held in the core, so their moment and levels are left out. Its PAW file is pslibrary's, regenerated with an added f projector that was set by agreement with VASP.", "r²SCAN can choose the wrong magnetic order, or give one to a crystal that really has none."], "caution": "The crystal's structure or ground state is in some doubt; see the notes after the results.", "values": {"sites": {"Ru": {"isomer_shift_mm_per_s": -0.07, "quadrupole_coupling_mm_per_s": -0.74, "Vzz_1e21_V_per_m2": -9.53, "asymmetry": 0, "Vzz_axis": "along c", "contact_hyperfine_field_T": null}}}, "structure": {"cell": {"a": 5.903, "c": 14.422}, "sites": [["Ba", "2b", 0, 0, 0.25], ["Ba", "4f", "1/3", "2/3", 0.0974], ["Ho", "2a", 0, 0, 0], ["Ru", "4f", "1/3", "2/3", 0.6615], ["O", "6h", 0.5111, 0.0222, 0.25], ["O", "12k", 0.1754, 0.3508, 0.5881]], "relaxed_in": "r²SCAN", "starting_structure": "a measured one from the Crystallography Open Database"}, "ground_state": {"method": "r²SCAN", "program": "our DFT code", "energy_above_hull_meV_per_atom": 0, "magnetic_order_without_4f_moments": "antiferromagnetic"}, "notes_on_the_results": {"notes": ["At Ru the calculation gives a contact hyperfine field of size 42.6 T.", "By Löwdin's projections, Ru's d orbitals hold 6.10 electrons, and dxy + dx²−y² − (dxz + dyz)/2 − dz² is −0.25, with z along the axis of Vzz. These counts move charge from anions to cations, so they compare only between sites with like neighbours, and to about 0.03 electron. A positive imbalance makes Vzz more positive, but uneven p orbitals, which aren't counted, often outweigh it.", "The remaining notes are on the crystal's structure and ground state.", "Without a U, the gap in r²SCAN of a compound with moments on an open d shell can be several times too narrow.", "The ground state leaves out spin–orbit coupling, which is strong on Ru, and can change or remove the moments, and with them the order and any gap."]}, "run_times": {"this_property": ["Our DFT code, r²SCAN single point with electric field gradients (30 atoms, 147 k-points, spin-polarised): 48 s on 16 vCPUs (AMD EPYC).", "Our DFT code, r²SCAN single point (30 atoms, 147 k-points, spin-polarised): 58 s on 16 vCPUs (AMD EPYC).", "Together these used 28 vCPU-minutes."]}}